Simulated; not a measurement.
{"formula": "NaInZrBr6", "space_group": "P-31c", "property": "effective masses", "method": {"name": "r²SCAN+rVV10 without spin–orbit coupling or phonons, as the bare bands' conductivity masses, averaged over each edge's carriers at 300 K", "program": "The DFT code and BoltzTraP2 26.3.1", "known_error": "In our tests against HSE06 with spin–orbit coupling, r²SCAN's mean masses were 8% off for the electrons of 12 semiconductors and 13% off for the holes of nine, which were mostly too light."}, "notes": ["A carrier's mass is the harmonic mean over directions.", "The distance to the next band is the least at one k-point, among the states within 0.1 eV of the edge.", "The remaining notes are on the crystal's structure and ground state.", "The gap of a halide in r²SCAN+rVV10 is typically 25 to 35% too narrow, by our tests."], "values": {"electron_mass_mₑ": 1.3, "electron_masses_by_direction_mₑ": {"in the ab plane": 1.4, "along c": 1.1}, "electron_density_of_states_mass_mₑ": 2.5, "effective_density_of_conduction_states_at_300_K_per_cm3": 9.9e+19, "conduction_bottom_at": "M", "distance_to_the_next_conduction_band_eV": 0.13, "hole_mass_mₑ": 0.65, "hole_masses_by_direction_mₑ": {"in the ab plane": 0.64, "along c": 0.67}, "hole_density_of_states_mass_mₑ": 0.62, "effective_density_of_valence_states_at_300_K_per_cm3": 1.2e+19, "valence_top_at": "Γ", "distance_to_the_next_valence_band_eV": 0.5}, "structure": {"cell": {"a": 7.265, "c": 13.112}, "sites": [["Na", "2c", "1/3", "2/3", 0.25], ["In", "2b", 0, 0, 0], ["Zr", "2d", "2/3", "1/3", 0.25], ["Br", "12i", 0.0283, 0.3839, 0.6322]], "relaxed_in": "r²SCAN+rVV10", "starting_structure": "a calculated one from the Alexandria database"}, "ground_state": {"method": "r²SCAN+rVV10", "program": "dft", "energy_above_hull_meV_per_atom": 33, "magnetic_order": "none"}, "run_times": {"this_property": ["r²SCAN+rVV10 single point with band energies, 6 runs (18 atoms, 32 k-points): from 8 s (bands at 12 k-points) to 58 s (bands at 320 k-points) on 16 vCPUs (Intel Xeon), summing to 2.3 min.", "BoltzTraP2, band interpolation and Boltzmann transport (18 atoms, 8 bands, 251 irreducible k-points): 15 s on 4 vCPUs (Intel Xeon).", "Together these used 38 vCPU-minutes."]}}